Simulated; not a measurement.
{"formula": "Ca5Y", "space_group": "P4/mmm", "property": "electric field gradients and quadrupole couplings", "method": {"name": "r²SCAN", "program": "dft", "known_error": "In our tests on 74 crystals, none a known magnet or with a U, 83 quadrupole couplings lay typically 10% from the measured ones, but small ones can be far off, and in four salts with nearly degenerate d orbitals Fe's Mössbauer splittings were mostly 1.6 to 3 times too large."}, "notes": ["The gradients are for atoms at rest. Vzz is the tensor's principal value of largest size. A coupling is the size of eQVzz/h, for the isotope's tabulated quadrupole moment Q (Stone, IAEA, INDC(NDS)-0833, 2021). A site's number counts its element's sites in the structure's order.", "The remaining notes are on the crystal's structure and ground state.", "r²SCAN can give a metal moments that are too large, or that the real one lacks, and can choose the wrong order."], "caution": "Some of these results are doubtful; see the notes after them.", "structure": {"cell": {"a": 3.876, "c": 16.432}, "sites": [["Ca", "1a", 0, 0, 0], ["Ca", "2g", 0, 0, 0.3461], ["Ca", "2h", 0.5, 0.5, 0.1727], ["Y", "1d", 0.5, 0.5, 0.5]], "relaxed_in": "r²SCAN", "starting_structure": "a calculated one from the Alexandria database"}, "values": {"sites": {"Ca1": {"Vzz_1e21_V_per_m2": 0.21, "asymmetry": 0.85, "isotope": "43Ca", "quadrupole_coupling_size_MHz": 0.207, "highest_NQR_line_MHz": 0.041}, "Ca2": {"Vzz_1e21_V_per_m2": 0.22, "asymmetry": 0.28, "Vzz_axis": "at right angles to c (towards a neighbouring Ca)", "isotope": "43Ca", "quadrupole_coupling_size_MHz": 0.216, "highest_NQR_line_MHz": 0.046}, "Ca3": {"Vzz_1e21_V_per_m2": -0.17, "asymmetry": 0.2, "Vzz_axis": "at 16° to its shortest bond (to Ca)", "isotope": "43Ca", "quadrupole_coupling_size_MHz": 0.164, "highest_NQR_line_MHz": 0.035}, "Y": {"Vzz_1e21_V_per_m2": 3.67, "asymmetry": 0.11}}}, "ground_state": {"method": "r²SCAN", "program": "dft", "energy_above_hull_meV_per_atom": 52, "magnetic_order": "antiferromagnetic"}, "notes_on_the_results": {"notes": ["At Ca1, a coarser mesh of k-points changes the gradient by 12%.", "At Ca2, a coarser mesh of k-points changes the gradient by 7%.", "At Ca3, a coarser mesh of k-points changes the gradient by 9%.", "At Y, a coarser mesh of k-points may change the gradient by up to a quarter, or by 0.04 × 10²¹ V/m² where it is small.", "The gradients are those of the magnetic state, whose order, uneven filling of the orbitals or slight distortion can give a site a gradient or an asymmetry that the structure's symmetry forbids. Where it makes a site's atoms differ, the largest is given. Vzz runs from −0.06 to +0.21 at Ca1 and from +0.18 to +0.22 at Ca2. An NQR line leaves out the hyperfine field of that order, which would split it.", "Where the asymmetry is near 1, Vzz's sign and axis say little.", "The remaining notes are on the crystal's structure and ground state.", "In its magnetic order, a distortion shifts atoms by up to 0.08 Å, which is averaged out in the structure that is given."]}, "run_times": {"this_property": ["r²SCAN single point with electric field gradients, 2 runs (24 atoms, spin-polarised): 4.5 min (126 k-points) and 4.9 min (198 k-points) on 16 vCPUs (AMD EPYC)."]}}